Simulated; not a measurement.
{"formula": "La2PdCu3Al4", "space_group": "P-4m2", "property": "optical response and colour of a metal", "method": {"name": "r²SCAN", "program": "dft", "known_error": "In our tests on 21 metals, its reflectance near 633 nm missed the measured one by 4 percentage points in the median, but by 19 to 28 in copper, TiN and AuAl₂, and in an earlier test by 38 in VN."}, "notes": ["The spectrum is that of independent particles, without local fields or spin–orbit coupling. The free electrons' damping isn't calculated, but taken as 0.1 eV. The transitions between bands are smeared by 0.1 eV, and their lifetimes, which would smooth peaks and dips, are left out.", "A reflectance is a flat surface's at normal incidence, and the colour is that of its mirror reflection in daylight. They and ε are means over polarisations. The film is free-standing and has that mean ε, and the sunlight is AM1.5G. The sphere is far smaller than the wavelength, and a value for a range is a mean over photon energy.", "r²SCAN puts the filled d bands of Cu too high, so any transitions from them begin too low, in a true metal by some tenths of an eV. r²SCAN misplaces the f levels of La, so the transitions from or to them are unreliable.", "The lowest plasmon is taken as the first energy at which ε₁ rises through zero with an ε₂ under 2, or under 5 if that zero is sharp. The strongest peak of energy loss can lie far higher. Over 8 eV ε₁ often grazes zero, so the plasmon can be many eV wide, and another zero could have counted. Its energy hasn't been tested against measurement."], "values": {"unscreened_plasma_energy_of_free_electrons_eV": 4.38, "least_unscreened_plasma_energy_over_polarisations_eV": 3.59, "polarisation_of_plasmon_and_onset": "across c", "lowest_plasmon_eV": 13.05, "interband_onset_eV": null, "reflectance_percent": {"450 nm": 52, "550 nm": 51, "633 nm": 58, "650 nm": 60}, "permittivity_at_633_nm": {"ε1": -5.7, "ε2": 12}, "interband_ε2": {"0.5 eV": 77, "0.75 eV": 45, "1 eV": 30, "1.25 eV": 23, "1.5 eV": 18, "2 eV": 12, "3 eV": 7.2, "5 eV": 8.3}, "plasmonic_quality_−ε1/ε2_at_633_nm": 0.47, "colour_CIELAB": {"L*": 77, "a*": 3, "b*": 0, "C*": 3}, "sunlight_absorbed_by_an_opaque_piece_percent": 36, "daylight_through_a_10_nm_film_percent": 34, "width_of_hyperbolic_range_eV": 0.0, "absorption_of_a_small_sphere_in_water_um2_per_um3": {"400 to 700 nm": 25, "700 to 1350 nm": 5.4}, "mean_interband_ε2_from_800_to_2500_nm": 34}, "structure": {"cell": {"a": 4.303, "c": 10.227}, "sites": [["La", "2g", 0, 0.5, 0.25], ["Pd", "1a", 0, 0, 0], ["Cu", "1b", 0.5, 0.5, 0], ["Cu", "2g", 0, 0.5, 0.6292], ["Al", "1c", 0.5, 0.5, 0.5], ["Al", "1d", 0, 0, 0.5], ["Al", "2g", 0, 0.5, 0.875]], "relaxed_in": "r²SCAN", "starting_structure": "a calculated one from the Alexandria database"}, "ground_state": {"method": "r²SCAN", "program": "dft", "energy_above_hull_meV_per_atom": 46, "magnetic_order": "none"}, "notes_on_the_results": {"notes": ["The free electrons' plasma energy is 4.38 eV (4.7 across c and 3.6 along c). The plasmon is given for light polarised across c, where the crystal conducts best. That polarisation's ε₁ first rises through zero at 3.44 eV, but with an ε₂ of 6.0 that is too damped to count as a plasmon. The lowest zero that is sharp, or has little loss, is the plasmon at 13.05 eV.", "Up to 8 eV, the mean ε₂ of the transitions between bands has a local peak of 9.1 at 4.0 eV. For light polarised across c, the ε₂ of the transitions between bands is already over 1 at 0.3 eV, the lowest energy that is looked at, so no onset is given. A clear window, in which it stays under 1 just above the plasmon, is looked for only where the plasmon lies under 5 eV.", "Between 0.5 and 5 eV, a small sphere of it in water absorbs with its most prominent peak at 3.14 eV, where its cross-section for each volume is 46 μm² per μm³ and ε is −2.7 + 6.1i for the polarisation that absorbs most. By 5 eV that cross-section has risen further, to 58. The sphere's plasmon needs ε₁ near −3.5 and a small ε₂.", "From 2.23 eV to 2.62 eV, ε₁ is negative for one polarisation and positive for another, and that is the widest of several such stretches. But to count as hyperbolic it has to be larger in size than ε₂ in both, and no such range is 0.05 eV wide. Within that stretch it comes nearest at 2.40 eV, where ε is −5.7 + 13i across c and 1.3 + 10i along c."]}, "run_times": {"this_property": ["r²SCAN single point with independent-particle optics (10 atoms, 294 k-points, 147-point k-mesh for the optics, 143 bands, k·p interpolation between the k-points): 1.9 min on 4 vCPUs (Intel Xeon)."]}}